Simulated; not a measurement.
{"formula": "KMnCrCl5", "space_group": "C2/c", "property": "electric field gradients and quadrupole couplings", "method": {"name": "r²SCAN+U+rVV10 (U = 1.7 eV on Mn and 1 eV on Cr)", "program": "dft", "known_error": "In our tests on 74 crystals, none a known magnet or with a U, 83 quadrupole couplings lay typically 10% from the measured ones, but small ones can be far off, and in four salts with nearly degenerate d orbitals Fe's Mössbauer splittings were mostly 1.6 to 3 times too large."}, "notes": ["The gradients are for atoms at rest. Vzz is the tensor's principal value of largest size. A coupling is the size of eQVzz/h, for the isotope's tabulated quadrupole moment Q (Stone, IAEA, INDC(NDS)-0833, 2021). A site's number counts its element's sites in the structure's order.", "The gradients are those of the magnetic state, whose order, uneven filling of the orbitals or slight distortion can give a site a gradient or an asymmetry that the structure's symmetry forbids. Where it makes a site's atoms differ, the largest is given. An NQR line leaves out the hyperfine field of that order, which would split it.", "The remaining notes are on the crystal's structure and ground state.", "In our tests on five chlorides and bromides, the gap in r²SCAN with a U was up to 1.5 eV too narrow.", "r²SCAN+U+rVV10 can choose the wrong magnetic order, or give one to a crystal that really has none."], "caution": "Some of these results are doubtful; see the notes after them.", "structure": {"cell": {"a": 8.673, "b": 11.438, "c": 8.819, "beta": 109.06}, "sites": [["K", "4e", 0, 0.3568, 0.25], ["Mn", "4e", 0, 0.6933, 0.25], ["Cr", "4a", 0, 0, 0], ["Cl", "4e", 0, 0.0792, 0.25], ["Cl", "8f", 0.1288, 0.1832, 0.6104], ["Cl", "8f", 0.1772, 0.4204, 0.9567]], "relaxed_in": "r²SCAN+U+rVV10 (U = 1.7 eV on Mn and 1 eV on Cr)", "starting_structure": "a calculated one from the Alexandria database"}, "values": {"sites": {"K": {"Vzz_1e21_V_per_m2": 1.32, "asymmetry": 0.69, "isotope": "39K", "quadrupole_coupling_size_MHz": 1.92, "highest_NQR_line_MHz": 1.03}, "Mn": {"Vzz_1e21_V_per_m2": 2.53, "asymmetry": 0.83, "isotope": "55Mn", "quadrupole_coupling_size_MHz": 20.2, "highest_NQR_line_MHz": 5.48}, "Cr": {"Vzz_1e21_V_per_m2": -6.18, "asymmetry": 0.17, "isotope": "53Cr", "quadrupole_coupling_size_MHz": 22.4, "highest_NQR_line_MHz": 11.3}, "Cl1": {"Vzz_1e21_V_per_m2": 10.8, "asymmetry": 0.59, "Vzz_axis": "along c", "isotope": "35Cl", "quadrupole_coupling_size_MHz": 21.3, "highest_NQR_line_MHz": 11.3}, "Cl2": {"Vzz_1e21_V_per_m2": 8.25, "asymmetry": 0.77, "Vzz_axis": "at 37° to its shortest bond (to Mn)", "isotope": "35Cl", "quadrupole_coupling_size_MHz": 16.3, "highest_NQR_line_MHz": 8.91}, "Cl3": {"Vzz_1e21_V_per_m2": 7.0, "asymmetry": 0.33, "Vzz_axis": "towards a neighbouring Mn", "isotope": "35Cl", "quadrupole_coupling_size_MHz": 13.8, "highest_NQR_line_MHz": 7.04}}}, "ground_state": {"method": "r²SCAN+U+rVV10", "program": "dft", "energy_above_hull_meV_per_atom": 50, "magnetic_order": "ferrimagnetic"}, "notes_on_the_results": {"notes": ["By Löwdin's projections, Cl1's p orbital along the axis of Vzz holds 1.73 electrons, and the two across it 1.92 each on average; Cl2's p orbital along the axis of Vzz holds 1.79 electrons, and the two across it 1.92 each on average; Cl3's p orbital along the axis of Vzz holds 1.82 electrons, and the two across it 1.93 each on average. These counts move charge from anions to cations, so they compare only between sites with like neighbours, and to about 0.03 electron. In our tests an imbalance of under 0.2 electron followed the gradient poorly.", "Where the asymmetry is near 1, Vzz's sign and axis say little.", "The remaining notes are on the crystal's structure and ground state.", "The electrons with a U may settle in several states, and this is the lowest that a search found in this cell."]}, "run_times": {"this_property": ["r²SCAN+U+rVV10 single point with electric field gradients (16 atoms, 96 k-points, spin-polarised): 61 s on 16 vCPUs (Intel Xeon).", "r²SCAN+U+rVV10 single point (16 atoms, 96 k-points, spin-polarised): 70 s on 16 vCPUs (Intel Xeon).", "Together these used 35 vCPU-minutes."]}}